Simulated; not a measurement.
{"formula": "TiCo5Ga4", "space_group": "P4/mmm", "property": "electric field gradients and quadrupole couplings", "method": {"name": "r²SCAN", "program": "dft", "known_error": "In our tests on 74 crystals, none a known magnet or with a U, 83 quadrupole couplings lay typically 10% from the measured ones, but small ones can be far off, and in four salts with nearly degenerate d orbitals Fe's Mössbauer splittings were mostly 1.6 to 3 times too large."}, "notes": ["The gradients are for atoms at rest. Vzz is the tensor's principal value of largest size. A coupling is the size of eQVzz/h, for the isotope's tabulated quadrupole moment Q (Stone, IAEA, INDC(NDS)-0833, 2021). A site's number counts its element's sites in the structure's order.", "The gradients are those of the magnetic state, whose order, uneven filling of the orbitals or slight distortion can give a site a gradient or an asymmetry that the structure's symmetry forbids. Where it makes a site's atoms differ, the largest is given. An NQR line leaves out the hyperfine field of that order, which would split it.", "The remaining notes are on the crystal's structure and ground state.", "r²SCAN puts the magnetic metals Cr, Fe and Co too low in energy beside many of their compounds, so one that has been made can seem unstable, most of all where that element is among its competing phases.", "r²SCAN can give a metal moments that are too large, or that the real one lacks, and can choose the wrong order."], "caution": "Some of these results are doubtful; see the notes after them.", "values": {"sites": {"Ti": {"Vzz_1e21_V_per_m2": 2.57, "asymmetry": 0.0, "isotope": "49Ti", "quadrupole_coupling_size_MHz": 15.3, "highest_NQR_line_MHz": 3.29}, "Co1": {"Vzz_1e21_V_per_m2": -3.18, "asymmetry": 0.0, "isotope": "59Co", "quadrupole_coupling_size_MHz": 32.3, "highest_NQR_line_MHz": 6.91}, "Co2": {"Vzz_1e21_V_per_m2": -3.59, "asymmetry": 0.0, "isotope": "59Co", "quadrupole_coupling_size_MHz": 36.5, "highest_NQR_line_MHz": 7.82}, "Co3": {"Vzz_1e21_V_per_m2": -2.63, "asymmetry": 0.0, "isotope": "59Co", "quadrupole_coupling_size_MHz": 26.7, "highest_NQR_line_MHz": 5.72}, "Ga1": {"Vzz_1e21_V_per_m2": -2.09, "asymmetry": 0.0, "Vzz_axis": "along c (towards a neighbouring Ga)", "isotope": "69Ga", "quadrupole_coupling_size_MHz": 8.63, "highest_NQR_line_MHz": 4.32}, "Ga2": {"Vzz_1e21_V_per_m2": 0.8, "asymmetry": 0.0, "Vzz_axis": "along c (towards a neighbouring Ga)", "isotope": "69Ga", "quadrupole_coupling_size_MHz": 3.32, "highest_NQR_line_MHz": 1.66}}}, "structure": {"cell": {"a": 2.934, "c": 13.939}, "sites": [["Ti", "1a", 0, 0, 0], ["Co", "1d", 0.5, 0.5, 0.5], ["Co", "2h", 0.5, 0.5, 0.1009], ["Co", "2h", 0.5, 0.5, 0.3016], ["Ga", "2g", 0, 0, 0.2034], ["Ga", "2g", 0, 0, 0.4011]], "relaxed_in": "r²SCAN", "starting_structure": "a calculated one from the Alexandria database"}, "ground_state": {"method": "r²SCAN", "program": "dft", "energy_above_hull_meV_per_atom": 61, "magnetic_order": "antiferromagnetic"}, "notes_on_the_results": {"notes": ["By Löwdin's projections, Ga1's p orbital along the axis of Vzz holds 0.90 electrons, and the two across it 0.83 each on average; Ga2's p orbital along the axis of Vzz holds 0.79 electrons, and the two across it 0.82 each on average. These counts move charge from anions to cations, so they compare only between sites with like neighbours, and to about 0.03 electron. In our tests an imbalance of under 0.2 electron followed the gradient poorly.", "At Ti, Co1, Co2 and Co3, a coarser mesh of k-points may change the gradient by up to a quarter, or by 0.04 × 10²¹ V/m² where it is small."]}, "run_times": {"this_property": ["r²SCAN single point with electric field gradients, 2 runs (20 atoms, spin-polarised): 45 s (392 k-points) and 73 s (900 k-points) on 16 vCPUs (AMD EPYC).", "r²SCAN single point (20 atoms, 392 k-points, spin-polarised): 59 s on 16 vCPUs (AMD EPYC).", "Together these used 47 vCPU-minutes."]}}